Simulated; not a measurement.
{"formula": "LaSe2F", "space_group": "C2/m", "property": "band gap under pressure", "method": {"name": "r²SCAN, from cells of slightly less and more volume with the shape and atoms relaxed, at 0 K", "program": "dft", "known_error": "In our tests of r²SCAN on nine mostly stiff crystals without moments, the gap's dE/d ln V was on average 1.0 eV from the measured one and its dE/dP 7 meV per GPa, though a soft crystal's error per GPa can be many times that."}, "caution": "Some of these results are doubtful; see the notes after them.", "values": {"gap_slope_with_pressure_meV_per_GPa": -70.4, "gap_slope_with_log_volume_eV": 3.49, "least_direct_gap_slope_with_log_volume_eV": 3.04, "hydrostatic_bulk_modulus_GPa": 49.6}, "structure": {"cell": {"a": 10.972, "b": 4.119, "c": 9.624, "beta": 122.45}, "sites": [["La", "4i", 0.1225, 0, 0.2827], ["Se", "4i", 0.3825, 0, 0.9796], ["Se", "4i", 0.4422, 0, 0.353], ["F", "4i", 0.2506, 0, 0.582]], "relaxed_in": "r²SCAN", "starting_structure": "a calculated one from the Alexandria database"}, "ground_state": {"method": "r²SCAN", "program": "dft", "energy_above_hull_meV_per_atom": 74, "band_gap_eV": 0.58, "magnetic_order": "none"}, "notes_on_the_results": {"notes": ["With 2% less and more volume (steps of 0.02 in ln V), and the shape and atoms relaxed, the pressure changes by +1.05 and −0.93 GPa, which is a bulk modulus of 49.6 GPa. Each 1% of volume changes a by 0.44%, b by 0.26% and c by 0.13%, and the angles too.", "The r²SCAN gap changes by −67 meV when squeezed and by +72 meV when stretched, so dE/d ln V is 3.49 eV and dE/dP is −70.4 meV per GPa.", "The least direct gap changes by −57 meV when squeezed and by +64 meV when stretched, so its dE/d ln V is 3.04 eV and its dE/dP is −61.4 meV per GPa.", "Its elastic constants didn't settle whether the structure is mechanically stable, and these results are for it with its symmetry kept.", "The remaining notes are on the crystal's structure and ground state.", "At its size, the gap in r²SCAN is typically 20 to 40% too narrow, by our tests, and can be under half the real one."]}, "run_times": {"this_property": ["r²SCAN relaxation in a fixed cell, 9 runs (8 atoms, 240 k-points): from 9 s (4 steps) to 23 s (5 steps) on 16 vCPUs (Intel Xeon), summing to 2.5 min.", "r²SCAN single point with band energies, 3 runs (8 atoms): from 24 s to 28 s (both of those: 144 k-points, bands at 65 k-points) on 4 vCPUs (Intel Xeon), summing to 79 s.", "Together these used 46 vCPU-minutes."]}}